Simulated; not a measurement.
{"formula": "PuIrIn5", "space_group": "P4/mmm", "property": "electric field gradients and quadrupole couplings", "method": {"name": "r²SCAN", "program": "dft", "known_error": "These runs use the DFT code's usual PAW data, as the ground state did."}, "notes": ["The gradients are for atoms at rest. Vzz is the tensor's principal value of largest size. A coupling is the size of eQVzz/h, for the isotope's tabulated quadrupole moment Q (Stone, IAEA, INDC(NDS)-0833, 2021). A site's number counts its element's sites in the structure's order.", "Spin–orbit coupling is left out, which can move the gradients at and beside Pu, Ir and In. In our tests it moved some heavy elements' by next to nothing, and Bi's in Bi₂Se₃ by over half.", "The gradients are those of the magnetic state, whose order, uneven filling of the orbitals or slight distortion can give a site a gradient or an asymmetry that the structure's symmetry forbids. Where it makes a site's atoms differ, the largest is given. An NQR line leaves out the hyperfine field of that order, which would split it.", "The remaining notes are on the crystal's structure and ground state.", "A partly filled 5f shell has several states in r²SCAN, and a calculation can end in one that is up to 0.1 eV per atom above the lowest, with another gap and another ranking of the magnetic orders. In our tests, r²SCAN's volumes for metals with moments on plutonium ran from 6% too small to 10% too large.", "The ground state's moments on plutonium are the spins alone, without the orbital moments that spin–orbit coupling brings. The real moments on plutonium, and their order, may be quite different, and in many such metals they vanish.", "DFT can miss strong correlation in the 5f bands of plutonium, so the real states at the Fermi level may be quite different.", "r²SCAN can give a metal moments that are too large, or that the real one lacks, and can choose the wrong order."], "caution": "Some of these results are doubtful; see the notes after them.", "values": {"sites": {"Pu": {"Vzz_1e21_V_per_m2": null}, "Ir": {"Vzz_1e21_V_per_m2": -1.36, "asymmetry": 0.0, "Vzz_axis": "along c", "isotope": "191Ir", "quadrupole_coupling_size_MHz": 26.8, "highest_NQR_line_MHz": 13.4}, "In1": {"Vzz_1e21_V_per_m2": 8.68, "asymmetry": 0.0, "isotope": "115In", "quadrupole_coupling_size_MHz": 162, "highest_NQR_line_MHz": 27.0}, "In2": {"Vzz_1e21_V_per_m2": 23.5, "asymmetry": 0.33, "isotope": "115In", "quadrupole_coupling_size_MHz": 438, "highest_NQR_line_MHz": 72.3}}}, "structure": {"cell": {"a": 4.656, "c": 7.494}, "sites": [["Pu", "1a", 0, 0, 0], ["Ir", "1b", 0, 0, 0.5], ["In", "1c", 0.5, 0.5, 0], ["In", "4i", 0, 0.5, 0.3018]], "relaxed_in": "r²SCAN", "starting_structure": "a calculated one from the Alexandria database"}, "ground_state": {"method": "r²SCAN", "program": "dft", "energy_above_hull_meV_per_atom": 0, "magnetic_order": "antiferromagnetic"}, "notes_on_the_results": {"notes": ["In 10²¹ V/m², Vzz comes out as +18.0 (asymmetry 0.00) at Pu. That isn't given as a value, since the f shell may be partly filled, and this calculation can't be relied on for which of its orbitals are filled.", "By Löwdin's projections in the DFT code, Ir's d orbitals hold 8.21 electrons, and dxy + dx²−y² − (dxz + dyz)/2 − dz² is 0.00, with z along the axis of Vzz. These counts move charge from anions to cations, so they compare only between sites with like neighbours, and to about 0.03 electron. A positive imbalance makes Vzz more positive, but uneven p orbitals, which aren't counted, often outweigh it.", "The gradient at Ir is less sure than the known error says.", "At In1 and In2, a coarser mesh of k-points may change the gradient by up to a quarter, or by 0.04 × 10²¹ V/m² where it is small.", "The remaining notes are on the crystal's structure and ground state.", "Spin–orbit coupling takes the ground state's density of states at the Fermi level from 0.52 to 0.69 per eV per atom. So large a change may come from a sharp peak, and is then unreliable."]}, "run_times": {"this_property": ["r²SCAN single point with electric field gradients (14 atoms, 588 k-points, spin-polarised): 60 s on 16 vCPUs (Intel Xeon).", "r²SCAN single point with electric field gradients on a coarser k-mesh as a check (14 atoms, 288 k-points, spin-polarised): 2.8 min on 4 vCPUs (Intel Xeon).", "r²SCAN single point (14 atoms, 288 k-points, spin-polarised): 41 s on 16 vCPUs (Intel Xeon).", "Together these used 38 vCPU-minutes."]}}